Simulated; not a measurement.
{"formula": "C8H8Cl2N4", "space_group": "P-1", "property": "refractive index and optical absorption", "method": {"name": "r²SCAN+rVV10 by independent particles, moved to HSE06's gap, without excitons, local fields, phonons or spin–orbit coupling", "program": "dft", "known_error": "In our tests on three crystals of molecules or rare-gas atoms the refractive index was 6 to 9% too high, partly because their relaxed cells are denser than the measured ones."}, "notes": ["Local fields, which are strong in a molecule or a molecular ion, would lower the index most along its bonds, and can halve the birefringence.", "The onsets rest on HSE06's gap, which is too narrow in such crystals, and leave out excitons, which lower a real edge and so take back much of that error, or reverse it. In our two tests, that gap lay 0.3 and 0.4 eV above the measured edge of absorption.", "Coordinates of k are in the reciprocal axes of the conventional cell.", "The remaining notes are on the crystal's structure and ground state.", "In a crystal of molecules, the gap in r²SCAN+rVV10 was typically 35 to 45% narrower than by G₀W₀ in our tests."], "structure": {"cell": {"a": 6.913, "b": 8.217, "c": 8.906, "alpha": 70.1, "beta": 83.34, "gamma": 72.98}, "sites": [["C", "2i", 0.0663, 0.309, 0.4208], ["C", "2i", 0.2381, 0.0449, 0.9061], ["C", "2i", 0.2375, 0.2983, 0.9427], ["C", "2i", 0.2539, 0.4886, 0.0485], ["C", "2i", 0.2606, 0.2075, 0.1093], ["C", "2i", 0.2744, 0.313, 0.3453], ["C", "2i", 0.2761, 0.0253, 0.1617], ["C", "2i", 0.3457, 0.4615, 0.366], ["H", "2i", 0.0442, 0.5633, 0.6333], ["H", "2i", 0.0161, 0.2018, 0.4051], ["H", "2i", 0.0738, 0.2853, 0.5483], ["H", "2i", 0.2377, 0.5923, 0.317], ["H", "2i", 0.2575, 0.6121, 0.0651], ["H", "2i", 0.355, 0.4368, 0.4936], ["H", "2i", 0.3836, 0.1837, 0.3981], ["H", "2i", 0.4939, 0.4665, 0.3096], ["N", "2i", 0.2237, 0.2171, 0.8385], ["N", "2i", 0.2346, 0.4733, 0.9081], ["N", "2i", 0.2644, 0.9436, 0.0593], ["N", "2i", 0.2706, 0.3344, 0.1739], ["Cl", "2i", 0.2267, 0.9262, 0.7797], ["Cl", "2i", 0.3147, 0.8939, 0.3588]], "relaxed_in": "r²SCAN+rVV10", "starting_structure": "a measured one from the Crystallography Open Database"}, "values": {"refractive_index_at_long_wavelengths": 1.8, "electronic_permittivity": 3.24, "refractive_index_at_589_nm": 1.85, "refractive_index_at_589_nm_by_polarisation": {"nearly perpendicular to the bc plane": 1.56, "at 27° from c": 1.94, "at 7° from b": 2.01}, "birefringence_at_long_wavelengths": 0.393, "birefringence_at_589_nm": 0.448, "abbe_number": 22, "onset_of_direct_absorption_at_1_per_μm_eV": 4.11, "onset_above_band_gap_eV": 0.0, "onset_of_direct_absorption_at_10_per_μm_eV": 4.18, "direct_absorption_at_589_nm_per_μm": 0, "efficiency_of_an_ideal_solar_cell_0.5_μm_thick_by_direct_absorption_percent": 0.0}, "ground_state": {"method": "r²SCAN+rVV10", "program": "dft", "energy_above_hull_meV_per_atom": 302, "magnetic_order": "none"}, "notes_on_the_results": {"notes": ["Every transition is moved up by 0.76 eV, which makes the least direct gap 4.11 eV, as in HSE06. That is also its band gap.", "The transition across r²SCAN+rVV10's least direct gap, at the zone-boundary point k = (0.5, 0.5, 0), is allowed: its Kane energy 2|p|²/m is 1.49 eV, as a mean over polarisations.", "Some polarisation reaches 1 per μm at 4.11 eV, and at 4.44 eV all of them do, a spread of 0.33 eV. The first polarisation lies nearly perpendicular to the ac plane and the last at 34° from c, 78° apart.", "Up to 11 eV, the mean ε₂, smoothed by 0.1 eV, has peaks of 2.3 at 4.7 eV, 4.1 at 5.6 eV, 2.2 at 6.3 eV and 1.8 at 7.5 eV."]}, "run_times": {"this_property": ["HSE06 single point with band energies (44 atoms, 12 k-points, bands at 6 k-points): 21 s on 16 vCPUs (Intel Xeon).", "r²SCAN+rVV10 single point with independent-particle optics (44 atoms, 36 k-points, 183 bands, k·p interpolation between the k-points): 74 s on 16 vCPUs (Intel Xeon).", "r²SCAN+rVV10 single point with independent-particle optics (44 atoms, 36 k-points, 1 k-point for the optics, 63 empty bands): 17 s on 16 vCPUs (AMD EPYC).", "Together these used 30 vCPU-minutes."]}}